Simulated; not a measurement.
{"formula": "Cu3Sn", "space_group": "Fm-3m", "property": "surface energy and work function", "of": {"face": "(1 0 0)", "termination": "half a plane of Cu, with CuSn at 1.52 Å beneath it as cut"}, "method": {"name": "r²SCAN on a slab", "program": "dft", "known_error": "In our r²SCAN tests, work functions were 0.2 eV too low on average and up to 0.7 (37 faces of 16 crystals), and five elements' mean surface energies within 21% of measurement; compounds' are untested."}, "notes": ["The surface stress is rough: in our test on one face of a metal, it went from 0.8 to 1.9 N/m with the mesh and the thickness.", "The cut leaves half of one plane on each side, and a face that ends in a whole plane can have very different values.", "The cut breaks 43.2 Cu–Cu (2.63 to 3.04 Å) and 32.4 Cu–Sn (2.63 to 3.04 Å) bonds per nm², for the two new faces together.", "The slab is bare and stoichiometric. A learned potential (PET-OMat) chose its cut and starting positions, from which r²SCAN relaxed it, with its middle held. A reconstruction may have been missed, and no other thickness was tried.", "The values leave out spin–orbit coupling.", "The remaining notes are on the crystal's structure and ground state.", "r²SCAN puts grey tin, the reference for Sn, about 0.1 eV per atom too far below white tin, the metal (against the real difference in Mehl et al., arXiv:2010.07168). So a metal's formation energy can be about 0.1 eV too high for each Sn atom, as our fit to measured intermetallics also finds, with a wide scatter. That changes its energy above the hull only where elemental Sn is a competing phase."], "caution": "Some of these results are doubtful; see the notes after them.", "structure": {"cell": {"a": 6.082}, "sites": [["Cu", "4a", 0, 0, 0], ["Cu", "8c", 0.25, 0.25, 0.25], ["Sn", "4b", 0.5, 0.5, 0.5]], "relaxed_in": "r²SCAN", "starting_structure": "a calculated one from the Materials Project", "slab": {"atoms": 40, "thickness_A": 15.2, "surface_cell": {"a": 4.3, "b": 8.6, "gamma": 90.0}}}, "values": {"surface_energy_J_per_m2": 0.82, "work_function_eV": 4.47, "tensile_surface_stress_averaged_over_directions_N_per_m": 1.7, "outer_atoms_move_out_from_slab_middle_A": {"Cu": {"least": -1.81, "greatest": -0.64}}}, "ground_state": {"method": "r²SCAN", "program": "dft", "energy_above_hull_meV_per_atom": 89, "magnetic_order": "none"}, "notes_on_the_results": {"notes": ["Relaxing forms new Cu–Cu bonds of 2.52 Å in place of severed ones.", "It moves Cu atoms by up to 2.6 Å, so the values are of a face that has rearranged, and may no longer end as it was cut.", "Relaxed in a learned potential, the crystal itself gains a little by distorting, which may have lowered this surface energy by up to 0.06 J/m².", "The remaining notes are on the crystal's structure and ground state.", "Another structure of this formula, one from the Materials Project in space group P6_3/mmc, lies 62 meV per atom below the crystal."]}, "run_times": {"this_property": ["The learned potential PET-OMat, first guess at the structure, which DFT may not use (4 atoms): 8 s on 4 vCPUs (AMD EPYC).", "The learned potential PET-OMat, screening and relaxations of candidate slabs, 3 runs (at most 112 atoms): from 69 s (1 face) to 2.4 min (8 faces) on 16 vCPUs, summing to 4.9 min.", "r²SCAN relaxation in a fixed cell, 4 runs (cell with vacuum): from 27 s (28 atoms, 54 k-points, 3 steps) to 50 s (40 atoms, 45 k-points, 4 steps) on 16 vCPUs (AMD EPYC), summing to 2.6 min.", "r²SCAN single point, 6 runs: from 27 s (8 atoms, 2,002 k-points) to 57 s (40 atoms, 91 k-points, cell with vacuum) on 16 vCPUs (AMD EPYC), summing to 4.3 min.", "r²SCAN single point (4 atoms, 3,627 k-points): 50 s on 4 vCPUs (AMD EPYC).", "Together these used 3.2 vCPU-hours.", "These runs were for 4 cuts of its faces together."]}}